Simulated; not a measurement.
{"subject": "A step of wet etching: the Ge–Ge bond of GeH₂–Ge on an edge of a ten-atom cage cut from germanium and capped with H, as on a (100) face, attacked in water by HF, with 3 further water molecules", "context": "The cluster is a free molecule that stands for one site of germanium, with no lattice to hold it. The etchant is met in dilute HF. Clusters and etchants are crossed systematically, so this needn't be a workable etch, and one step's rate isn't a film's etch rate.", "cluster_smiles": "[GeH2]1[GeH]2[GeH2][GeH]3[GeH2][GeH]1[GeH2][GeH:2]([GeH2]2)[GeH2:1]3", "etchant_smiles": "[FH:3]", "numbered_atoms": "1 is the centre, 2 leaves it, and 3 or an atom like it attacks. Protons on N, O, S and halogens are free to move, so the names are of the starting forms.", "total_charge": 0, "method": {"search": "A learned potential (OrbMol-v2), with a correction for the solvent that we fitted to DFT, searched at random for the complexes, intermediates and saddles, with protons passing directly or by way of the other molecules. It kept only paths on which the named etchant breaks the named bond, though a water may bind the centre too, and which leave the cluster's other bonds whole. So an attack by another of the molecules, on another bond or on a capping group may be faster. Most of that search ran on a quicker network that we taught to copy the potential, which then refined the lowest. All structures are closed shells, so no path by way of radicals, or of the solid's own electrons and holes, was searched.", "structures_and_vibrations": "B3LYP-D4 in PySCF, in a C-PCM continuum of water with SMD's radii (but at least 2 Å for metals), then converged the lowest candidates, followed each saddle downhill to both its ends by relaxations in short steps, and gave the vibrations, by differences of its forces. Its basis is def2-SVP on H to F, and def2-TZVP on heavier atoms without the main groups' f functions, with diffuse functions on N, chalcogens and halogens. Every structure, vibration and energy here is from DFT or beyond. ", "energies": "Final energies are single points by PySCF, in the def2-TZVPD basis with density fitting, in SMD's continuum of water at 25 °C, with SMD18's radii for Br and I and at least 2 Å for each metal. Elements past Kr have def2's scalar-relativistic core potentials, and there is no other relativity, no spin–orbit coupling and no counterpoise correction. The second continuum is C-PCM, with 1.2 times the van der Waals radii (1.32 Å for H, and at least 2.4 Å for metals) and no surface tensions. The values in a vacuum are on the same structures. There most ions with two or more negative charges don't bind their last electrons, which only the basis holds in.", "charges_and_bond_orders": "Charges, Wiberg's bond orders (both in intrinsic atomic orbitals) and frontier levels are ωB97M-V's in SMD. Atoms are numbered by their lines in that point's own structure, and angles are in degrees.", "free_energies": "A free energy adds to each method's energy the zero-point and thermal terms of a rigid rotor and harmonic oscillator, with Grimme's free-rotor entropy for soft modes, at 1 mol/L. Each state is the lowest arrangement that was found for it, with no symmetry number or entropy of conformers, so values are for one bond. Changes of conformer and of hydrogen bonds, the moves of protons away from an intermediate's centre or within the reactants' and products' complexes, and a metal's uptake of water are all taken to be fast.", "barriers_and_rates": "The barrier is the largest rise in free energy along the path, from the separate reactants, their complex, or any intermediate that is reached before that rise's top. B3LYP-D4, with estimated thermal terms, judges which minima off the path are so reached. But where such a minimum seemed deep enough to raise the barrier, and its way in lay within about 30 kJ/mol of that top, ωB97M-V at 25 °C settles it for all methods. Every method's barrier is along the path that is lowest by ωB97M-V, which needn't be its own lowest. Rates are Eyring's, with no tunnelling or recrossing. The continuum is that of pure water at 25 °C at every temperature, which is a rough stand-in for a hot or concentrated bath, and its own entropy is counted in the energy. Bringing molecules together costs a gas's entropy here, so a barrier from the separate reactants probably grows too fast with temperature, by roughly 15 kJ/mol in 100 K, and these rates give no reliable activation energy."}, "known_errors": "These calculations missed their check against measurements, in every method. On 31 measured rates of molecules in water, ωB97M-V's barriers are 13 kJ/mol (17%) off on average, which is over a hundredfold in rate. It orders 49 of 53 clearly different pairs of molecules' rates rightly, but its differences are about as far off as the measured ones are large. Against 19 etch rates of Si, Ge and their compounds, each taken as one site's barrier, it's 27 kJ/mol (30%) off, and orders only 16 of 21 clear pairs rightly, so it doesn't predict selectivities. Its 22 activation energies are 30 kJ/mol (51%) too low on average. No molecule tested an oxidation, fluoride's attack on Si, or any bond of Si or Ge but Si–O, and nothing tested HfO₂, ZrO₂, a low-k film or any III–V compound but AlN. For bonds of Ge, ωB97M-V rightly makes SiGe slower than Si in TMAH, but with a barrier 40 kJ/mol (46%) too high. That of Ge in H₂O₂ is 57 (83%) too high, which wrongly makes it slower than Si there, though it really etches far faster. In our own tests, three new searches in place of the one, with an earlier and less thorough way of following them up, moved 102 barriers by 4 kJ/mol (6%) on average, 13 of them by over 10, and by at most 26. Converging and vibrating the structures again in a triple-zeta basis on every atom moved 21 smaller cases' barriers by 1.2 kJ/mol (1.4%) on average, and by at most 4. The forces leave out the grid's response. Adding it, on a finer grid, moved 34 structures' free energies by 0.3 kJ/mol on average (0.4% of a typical barrier), and by at most 3.", "separate_reactants": {"about": "The zero of every level is the cluster alone at 1 mol/L, and the etchant together with its waters at 1 mol/L, each in the continuum.", "cluster": {"centre": "Ge10", "centre's_charge": 0.17, "centre's_neighbours": [{"atoms": "Ge10–Ge8", "group": "GeH(Ge)(Ge), which leaves", "length_ang": 2.441, "bond_order": 0.98, "charge": 0.04}, {"atoms": "Ge10–Ge4", "group": "GeH(Ge)(Ge)", "length_ang": 2.441, "bond_order": 0.98, "charge": 0.04, "angle_from_the_leaving_atom": 110}, {"atoms": "Ge10–H25", "group": "H", "length_ang": 1.55, "bond_order": 0.96, "charge": -0.08, "angle_from_the_leaving_atom": 110}, {"atoms": "Ge10–H26", "group": "H", "length_ang": 1.55, "bond_order": 0.96, "charge": -0.08, "angle_from_the_leaving_atom": 110}], "highest_filled_eV": -8.899, "lowest_empty_eV": 0.932}, "etchant_with_its_waters": {"molecules": "HF + 3 H₂O", "highest_filled_eV": -11.694}}, "mechanism": "direct: no adduct of the new group was found to lie on the path", "lowest_path_found": [{"point": "the reactants' complex", "molecules": "Ge₁₀H₁₆ + HF + 3 H₂O", "free_energy_at_25_C_kJ_per_mol": {"ωB97M-V": 23.4, "PBE0-D3(BJ)": 22.0, "r²SCAN-D4": 23.9, "LC-ωPBE-D3(BJ)": 21.6, "ωB97M-V in C-PCM": 41.1}, "energy_without_thermal_terms_by_ωB97M-V_kJ_per_mol": -26.1, "centre": "Ge10", "centre's_charge": 0.17, "centre's_neighbours": [{"atoms": "Ge10–Ge8", "group": "GeH(Ge)(Ge), which leaves", "length_ang": 2.441, "bond_order": 0.98, "charge": 0.03}, {"atoms": "Ge10–Ge4", "group": "GeH(Ge)(Ge)", "length_ang": 2.44, "bond_order": 0.98, "charge": 0.04, "angle_from_the_leaving_atom": 110}, {"atoms": "Ge10–H29", "group": "H", "length_ang": 1.551, "bond_order": 0.96, "charge": -0.08, "angle_from_the_leaving_atom": 109}, {"atoms": "Ge10–H30", "group": "H", "length_ang": 1.544, "bond_order": 0.96, "charge": -0.07, "angle_from_the_leaving_atom": 112}]}, {"point": "saddle 1", "what": "Between the two ends of its descents, Ge10–F11 forms, Ge10–Ge8 breaks, H32 moves from O14 to O12, H33 moves from O12 to Ge8, H34 moves from F11 to O13 and H35 moves from O13 to O14.", "unstable_mode_per_cm": "1335i", "that_mode_mostly_changes": ["O12–H33", "Ge8–H33"], "free_energy_at_25_C_kJ_per_mol": {"ωB97M-V": 163.4, "PBE0-D3(BJ)": 167.3, "r²SCAN-D4": 155.4, "LC-ωPBE-D3(BJ)": 176.5, "ωB97M-V in C-PCM": 173.0}, "energy_without_thermal_terms_by_ωB97M-V_kJ_per_mol": 119.9, "centre": "Ge10", "centre's_charge": 0.69, "centre's_neighbours": [{"atoms": "Ge10–Ge8", "group": "GeH(Ge)(Ge), which leaves", "length_ang": 3.503, "bond_order": 0.09, "charge": -0.23}, {"atoms": "Ge10–Ge4", "group": "GeH(Ge)(Ge)", "length_ang": 2.447, "bond_order": 0.96, "charge": 0.02, "angle_from_the_leaving_atom": 87}, {"atoms": "Ge10–F11", "group": "F", "length_ang": 1.869, "bond_order": 0.52, "charge": -0.6, "hydrogen_bonds_accepted": 1, "angle_from_the_leaving_atom": 173}, {"atoms": "Ge10–H29", "group": "H", "length_ang": 1.533, "bond_order": 0.94, "charge": -0.08, "angle_from_the_leaving_atom": 81}, {"atoms": "Ge10–H30", "group": "H", "length_ang": 1.538, "bond_order": 0.94, "charge": -0.08, "angle_from_the_leaving_atom": 75}], "other_changing_bonds": [{"atoms": "Ge8–H33", "length_ang": 1.883, "bond_order": 0.51}, {"atoms": "O12–H33", "length_ang": 1.255, "bond_order": 0.38}]}, {"point": "the products' complex", "molecules": "Ge₁₀H₁₇F + 3 H₂O", "free_energy_at_25_C_kJ_per_mol": {"ωB97M-V": 37.9, "PBE0-D3(BJ)": 55.4, "r²SCAN-D4": 50.0, "LC-ωPBE-D3(BJ)": 44.1, "ωB97M-V in C-PCM": 66.6}, "energy_without_thermal_terms_by_ωB97M-V_kJ_per_mol": -4.2, "centre": "Ge10", "centre's_charge": 0.72, "centre's_neighbours": [{"atoms": "Ge10–Ge8", "group": "GeH₂(Ge)(Ge), which leaves", "length_ang": 3.806, "bond_order": 0.03, "charge": 0.18}, {"atoms": "Ge10–Ge4", "group": "GeH(Ge)(Ge)", "length_ang": 2.443, "bond_order": 0.96, "charge": 0.03}, {"atoms": "Ge10–F11", "group": "F", "length_ang": 1.854, "bond_order": 0.54, "charge": -0.59, "hydrogen_bonds_accepted": 1}, {"atoms": "Ge10–H29", "group": "H", "length_ang": 1.537, "bond_order": 0.94, "charge": -0.09}, {"atoms": "Ge10–H30", "group": "H", "length_ang": 1.54, "bond_order": 0.94, "charge": -0.08}]}], "barrier": {"at_25_C_kJ_per_mol": {"ωB97M-V": 163.4, "PBE0-D3(BJ)": 167.3, "r²SCAN-D4": 155.4, "LC-ωPBE-D3(BJ)": 176.5, "ωB97M-V in C-PCM": 173.0}, "range_over_the_methods_kJ_per_mol": 21.1, "that_range_as_percent_of_ωB97M-V's_barrier": 13, "by_ωB97M-V_it_runs": "from the separate reactants to saddle 1", "its_parts_by_ωB97M-V_kJ_per_mol": {"energy_in_a_vacuum": 129.4, "the_continuum": -9.5, "zero_point_energy": -7.5, "thermal_enthalpy": 2.6, "minus_T_times_entropy": 48.4}}, "rates": [{"celsius": 25, "barrier_by_ωB97M-V_kJ_per_mol": 163.4, "log10_of_the_rate_per_second_with_1_mol_per_L_of_etchant": {"ωB97M-V": -15.8, "PBE0-D3(BJ)": -16.5, "r²SCAN-D4": -14.4, "LC-ωPBE-D3(BJ)": -18.1, "ωB97M-V in C-PCM": -17.5}, "log10_of_the_dilute_rate_constant_from_the_separate_reactants_by_ωB97M-V_L_per_mol_s": -15.8}, {"celsius": 80, "barrier_by_ωB97M-V_kJ_per_mol": 173.1, "log10_of_the_rate_per_second_with_1_mol_per_L_of_etchant": {"ωB97M-V": -12.7, "PBE0-D3(BJ)": -13.3, "r²SCAN-D4": -11.5, "LC-ωPBE-D3(BJ)": -14.7, "ωB97M-V in C-PCM": -14.1}}], "another_path": {"mechanism": "direct: no adduct of the new group was found to lie on the path", "points": ["the reactants' complex", {"point": "saddle 2", "what": "Between the two ends of its descents, Ge10–F11 forms, Ge10–Ge8 breaks, H31 moves from F11 to O12 and H32 moves from O12 to O13.", "unstable_mode_per_cm": "33i", "that_mode_mostly_changes": ["Ge8–Ge10", "F11–H31"], "free_energy_at_25_C_kJ_per_mol": {"ωB97M-V": 166.4, "PBE0-D3(BJ)": 170.6, "r²SCAN-D4": 165.8, "LC-ωPBE-D3(BJ)": 188.8, "ωB97M-V in C-PCM": 190.1}, "energy_without_thermal_terms_by_ωB97M-V_kJ_per_mol": 108.0, "centre": "Ge10", "centre's_charge": 0.71, "centre's_neighbours": [{"atoms": "Ge10–Ge8", "group": "GeH(Ge)(Ge), which leaves", "length_ang": 3.714, "bond_order": 0.07, "charge": -0.38}, {"atoms": "Ge10–Ge4", "group": "GeH(Ge)(Ge)", "length_ang": 2.446, "bond_order": 0.96, "charge": 0.01, "angle_from_the_leaving_atom": 82}, {"atoms": "Ge10–F11", "group": "F", "length_ang": 1.859, "bond_order": 0.53, "charge": -0.61, "hydrogen_bonds_accepted": 1, "angle_from_the_leaving_atom": 152}, {"atoms": "Ge10–H29", "group": "H", "length_ang": 1.529, "bond_order": 0.94, "charge": -0.08, "angle_from_the_leaving_atom": 61}, {"atoms": "Ge10–H30", "group": "H", "length_ang": 1.545, "bond_order": 0.94, "charge": -0.08, "angle_from_the_leaving_atom": 102}], "other_changing_bonds": [{"atoms": "F11–H31", "length_ang": 1.946, "bond_order": 0.05}, {"atoms": "O12–H32", "length_ang": 1.555, "bond_order": 0.18}, {"atoms": "O13–H32", "length_ang": 1.028, "bond_order": 0.65}]}, {"point": "intermediate 1", "what": "an intermediate with the bond broken and a new group on the centre", "molecules": "Ge₁₀H₁₆F⁻ + H₃O⁺ + 2 H₂O", "free_energy_at_25_C_kJ_per_mol": {"ωB97M-V": 147.0, "PBE0-D3(BJ)": 147.9, "r²SCAN-D4": 141.9, "LC-ωPBE-D3(BJ)": 170.7, "ωB97M-V in C-PCM": 161.9}, "energy_without_thermal_terms_by_ωB97M-V_kJ_per_mol": 96.7, "centre": "Ge10", "centre's_charge": 0.76, "centre's_neighbours": [{"atoms": "Ge10–Ge8", "group": "GeH(Ge)(Ge), which leaves", "length_ang": 6.256, "bond_order": 0, "charge": -0.4}, {"atoms": "Ge10–Ge4", "group": "GeH(Ge)(Ge)", "length_ang": 2.437, "bond_order": 0.96, "charge": 0.01, "angle_from_the_leaving_atom": 27}, {"atoms": "Ge10–F11", "group": "F", "length_ang": 1.856, "bond_order": 0.53, "charge": -0.57, "hydrogen_bonds_accepted": 1, "angle_from_the_leaving_atom": 82}, {"atoms": "Ge10–H29", "group": "H", "length_ang": 1.542, "bond_order": 0.94, "charge": -0.09, "angle_from_the_leaving_atom": 110}, {"atoms": "Ge10–H30", "group": "H", "length_ang": 1.541, "bond_order": 0.95, "charge": -0.09, "angle_from_the_leaving_atom": 138}], "imaginary_modes_counted_as_real_per_cm": ["28i"]}, {"point": "saddle 3", "what": "Between the two ends of its descents, H37 moves from O14 to Ge8.", "unstable_mode_per_cm": "1171i", "that_mode_mostly_changes": ["O14–H37", "Ge8–H37"], "free_energy_at_25_C_kJ_per_mol": {"ωB97M-V": 149.8, "PBE0-D3(BJ)": 150.5, "r²SCAN-D4": 138.7, "LC-ωPBE-D3(BJ)": 166.2, "ωB97M-V in C-PCM": 161.3}, "energy_without_thermal_terms_by_ωB97M-V_kJ_per_mol": 107.5, "centre": "Ge10", "centre's_charge": 0.75, "centre's_neighbours": [{"atoms": "Ge10–Ge8", "group": "GeH(Ge)(Ge), which leaves", "length_ang": 6.261, "bond_order": 0, "charge": -0.22}, {"atoms": "Ge10–Ge4", "group": "GeH(Ge)(Ge)", "length_ang": 2.439, "bond_order": 0.96, "charge": 0.01, "angle_from_the_leaving_atom": 28}, {"atoms": "Ge10–F11", "group": "F", "length_ang": 1.858, "bond_order": 0.54, "charge": -0.57, "hydrogen_bonds_accepted": 2, "angle_from_the_leaving_atom": 76}, {"atoms": "Ge10–H29", "group": "H", "length_ang": 1.54, "bond_order": 0.95, "charge": -0.08, "angle_from_the_leaving_atom": 132}, {"atoms": "Ge10–H30", "group": "H", "length_ang": 1.542, "bond_order": 0.95, "charge": -0.08, "angle_from_the_leaving_atom": 117}], "other_changing_bonds": [{"atoms": "Ge8–H37", "length_ang": 1.884, "bond_order": 0.52}, {"atoms": "O14–H37", "length_ang": 1.238, "bond_order": 0.4}]}, "the products' complex"], "barrier_at_25_C_kJ_per_mol": {"ωB97M-V": 166.4, "PBE0-D3(BJ)": 170.6, "r²SCAN-D4": 165.8, "LC-ωPBE-D3(BJ)": 188.8, "ωB97M-V in C-PCM": 190.1}}, "net_reaction": {"about": "That bond's reaction with the neutral reagent, between separate molecules in the continuum with no explicit water, each at 1 mol/L but for water, which is pure. Against eight measured equilibria, ωB97M-V's net reactions are 28 kJ/mol (109%) too favourable for the four in which HF replaces a borate's OH, and 6 (47%) off on average for the rest. Against the NBS tables (Wagman et al., J. Phys. Chem. Ref. Data 11, Suppl. 2, 1982), ωB97M-V in SMD hydrates a lone HF 14 kJ/mol (43%) too weakly, and a water 4 kJ/mol (16%) too strongly, which by itself makes the side with HF too high.", "smiles": "F + [GeH2]1[GeH]2[GeH2][GeH]3[GeH2][GeH]1[GeH2][GeH]([GeH2]2)[GeH2]3 >> [F][GeH2][GeH]1[GeH2][GeH]2[GeH2][GeH2][GeH2][GeH]([GeH2]1)[GeH2]2", "free_energy_at_25_C_kJ_per_mol": {"ωB97M-V": 14.2, "PBE0-D3(BJ)": 28.7, "r²SCAN-D4": 17.5, "LC-ωPBE-D3(BJ)": 20.1, "ωB97M-V in C-PCM": 24.4}, "energy_without_thermal_terms_by_ωB97M-V_kJ_per_mol": -15.5}, "other_saddles_or_held_points": {"about": "These are the structures' own B3LYP-D4 energies, with no thermal terms, above the reactants' complex. None is on the paths above.", "list": [{"between": ["the products' complex", "an intermediate with the bond broken and nothing in its place"], "is_a_saddle": false, "energy_kJ_per_mol": 117.3, "changing_bonds_ang": ["Ge–F 3.37"]}, {"between": ["the reactants' complex", "a side reaction's product"], "is_a_saddle": true, "energy_kJ_per_mol": 170.1, "changing_bonds_ang": ["Ge–Ge 2.75", "Ge–H 1.83", "F–H 1.45"]}]}, "starts_in_the_search": 8838, "series": ["MH₂–M′ in a ten-atom cage, as on a (100) face, in which what changes is the elements", "GeH₂–Ge on an edge of a ten-atom cage cut from germanium and capped with H, as on a (100) face with each etchant"], "run_times": ["search by a learned potential (OrbMol-v2) plus a model of solvation (37 atoms): 1,249 s on 32 vCPUs (AMD EPYC).", "convergence of saddles, with the descents to their ends, by B3LYP-D4 in C-PCM water, in PySCF, 5 runs (37 atoms): 3,942 to 6,427 s each on 32 vCPUs (AMD EPYC).", "relaxation of the lowest candidates by B3LYP-D4 in C-PCM water, in PySCF, 4 runs (28 to 37 atoms): 1,709 to 3,519 s each on 32 vCPUs (AMD EPYC).", "vibrations by B3LYP-D4 in C-PCM water, in PySCF, 22 runs (26 to 37 atoms): 1,278 to 5,624 s each on 32 vCPUs (AMD EPYC, Intel Xeon).", "def2-TZVPD single points in PySCF, in four functionals in SMD water, and in ωB97M-V also in C-PCM and a vacuum, 7 runs (28 to 37 atoms): 743 to 1,983 s each on 16 vCPUs (AMD EPYC, Intel Xeon).", "search by a learned potential (OrbMol-v2) plus a model of solvation, 3 runs (11 to 28 atoms): 34 to 238 s each on 16 vCPUs (AMD EPYC).", "relaxation of the lowest candidates by B3LYP-D4 in C-PCM water, in PySCF (26 atoms): 186 s on 16 vCPUs (AMD EPYC).", "relaxation of the lowest candidates by B3LYP-D4 in C-PCM water, in PySCF, 2 runs (2 to 11 atoms): 12 to 117 s each on 4 vCPUs (AMD EPYC).", "vibrations by B3LYP-D4 in C-PCM water, in PySCF, 2 runs (2 to 11 atoms): 7 to 113 s each on 4 vCPUs (AMD EPYC).", "search by a learned potential (OrbMol-v2) plus a model of solvation (2 atoms): 11 s on 4 vCPUs (AMD EPYC).", "def2-TZVPD single points in PySCF, in four functionals in SMD water, and in ωB97M-V also in C-PCM and a vacuum (26 atoms): 1,118 s on 8 vCPUs (AMD EPYC).", "def2-TZVPD single points in PySCF, in four functionals in SMD water, and in ωB97M-V also in C-PCM and a vacuum, 2 runs (2 to 11 atoms): 11 to 71 s each on 4 vCPUs (AMD EPYC)."]}